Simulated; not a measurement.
{"formula": "SrS", "space_group": "Fm-3m", "property": "band gap", "method": {"name": "HSE06, without phonons or spin–orbit coupling, but for the values that name the coupling", "program": "dft", "known_error": "In our tests on 150 semiconductors to which it gave 1 to 4 eV, HSE06 missed the measured gap by 0.3 eV on average, and was up to about 1 eV too narrow in ionic ones."}, "structure": {"cell": {"a": 6.017}, "sites": [["Sr", "4a", 0, 0, 0], ["S", "4b", 0.5, 0.5, 0.5]], "relaxed_in": "r²SCAN+rVV10", "starting_structure": "a measured one from the Crystallography Open Database"}, "values": {"band_gap_eV": 3.44, "gap_type": "indirect", "valence_top_at": "Γ", "conduction_bottom_at": "X", "least_direct_gap_eV": 3.97, "least_direct_gap_at": "X", "band_gap_with_spin_orbit_eV": 3.4}, "measured": ["The measured band gap is 4.32 eV, at an unstated temperature, taken here to be of the form with space group Fm-3m (quoted by Chaudhry et al., arXiv:1401.2177, 2014).", "A measured gap includes the effects of vibrations and of spin–orbit coupling, which usually narrow it, and an optical one is lower again by the exciton's binding. Where the gap is indirect, a value that isn't said to be direct or indirect may be the lowest direct gap.", "Measured: band gap 4.1 eV (298 K).", "Measured: smallest direct gap 4.83 eV (NaCl structure, 2 K, at X)."], "ground_state": {"method": "r²SCAN+rVV10", "program": "dft", "energy_above_hull_meV_per_atom": 0, "band_gap_eV": 2.85, "magnetic_order": "none"}, "notes_on_the_results": {"notes": ["The gap with spin–orbit coupling is HSE06's, less the 0.04 eV that the coupling takes from the gap in r²SCAN on this structure."]}, "run_times": {"this_property": ["HSE06 single point (2 atoms, 6×6×6 k-mesh): 3 s on 16 vCPUs (Intel Xeon).", "r²SCAN single point, 2 runs (2 atoms): 1 s (6×6×6 k-mesh) and 1 s (9×9×9 k-mesh) on 4 vCPUs (Intel Xeon).", "r²SCAN single point with band energies, 2 runs (2 atoms, 6×6×6 k-mesh): 1 s (bands at 46 k-points) and 1 s (bands at 6 k-points) on 4 vCPUs (Intel Xeon).", "r²SCAN+SOC single point with band energies (2 atoms, 6×6×6 k-mesh, with a search for the band edges): 7 s on 4 vCPUs (Intel Xeon).", "Together these used 92 vCPU-seconds.", "Of these, the runs added for a study of the band edges with spin–orbit coupling used 44 vCPU-seconds."]}}